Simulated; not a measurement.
{"formula": "Sr11Re4O24", "space_group": "I4_1/a", "property": "effective masses", "method": {"name": "r²SCAN without spin–orbit coupling or phonons, as the bare bands' conductivity masses, averaged over each edge's carriers at 300 K", "program": "The DFT code and BoltzTraP2 26.3.1", "known_error": "Our tests don't cover masses that fail their checks, or that are from a gap under 0.1 eV."}, "notes": ["Carrier masses, by BoltzTraP2 on the DFT code's bands in r²SCAN without spin–orbit coupling, whose gap is 0.06 eV. They are averaged over the carriers in all of a band edge's valleys at 300 K, with one relaxation time. Below, k is in the reciprocal axes of the conventional cell. The figures in these notes are only a guide, and aren't given as values.", "The remaining notes are on the crystal's structure and ground state.", "The magnetic orders were compared without spin–orbit coupling, which is strong on Re, and can change which is lowest.", "r²SCAN can choose the wrong magnetic order, or give one to a crystal that really has none."], "caution": "Some of these results are doubtful; see the notes after them.", "structure": {"origin_choice": 2, "cell": {"a": 11.651, "c": 16.222}, "sites": [["Sr", "4a", 0, 0.25, 0.125], ["Sr", "8e", 0, 0.25, 0.3638], ["Sr", "16f", 0.0234, 0.0372, 0.7167], ["Sr", "16f", 0.2036, 0.0144, 0.1384], ["Re", "8c", 0, 0, 0], ["Re", "8d", 0, 0, 0.5], ["O", "16f", 0.0123, 0.4713, 0.118], ["O", "16f", 0.079, 0.4233, 0.5844], ["O", "16f", 0.0941, 0.1274, 0.4774], ["O", "16f", 0.1048, 0.4397, 0.4234], ["O", "16f", 0.1109, 0.1144, 0.9948], ["O", "16f", 0.122, 0.3856, 0.9789]], "relaxed_in": "r²SCAN", "starting_structure": "a calculated one from the Materials Project"}, "values": {"electron_mass_mₑ": null, "hole_mass_mₑ": null}, "ground_state": {"method": "r²SCAN", "program": "dft", "energy_above_hull_meV_per_atom": 0, "magnetic_order": "ferromagnetic", "kind_of_order_is_decided_in_this_method": false}, "notes_on_the_results": {"notes": ["Electrons, whose edge lies at Γ: 1.44 mₑ in the ab plane and 3.45 along c, with a harmonic mean of 1.79. Their density-of-states mass, that of one band with both spins which would hold as many carriers as all their valleys do, is 1.14 mₑ. At the edge's own wavevector, the next band of its spin lies 0.18 eV higher. Among the states within 0.1 eV of the edge, that vertical distance falls to about 0.06 eV. The other spin's edge lies about 0.08 eV higher.", "Holes, whose edge lies at a point near k = (0.26, 0.17, 0.93): 8.40 mₑ in the ab plane and 10.5 along c, with a harmonic mean of 8.99. Their density-of-states mass, that of one band with both spins which would hold as many carriers as all their valleys do, is 6.43 mₑ. At the edge's own wavevector, the next band of its spin lies 0.05 eV lower. Among the states within 0.1 eV of the edge, that vertical distance falls to zero. The other spin's edge lies about 2.34 eV lower.", "With a gap under 0.1 eV the masses are unsure, since a slight error in the levels could close it, or change a light mass greatly.", "The remaining notes are on the crystal's structure and ground state.", "The magnetic order is undecided, since the lowest states are too close to rank with confidence.", "The ground state's band edges weren't searched for again with spin–orbit coupling, so its gap with that may be too wide.", "Without a U, the gap in r²SCAN of a compound with moments on an open d shell can be several times too narrow."]}, "run_times": {"this_property": ["r²SCAN single point with band energies, 8 runs (78 atoms, 108 k-points, spin-polarised): from 2.2 min (bands at 14 k-points) to 16 min (bands at 160 k-points) on 16 vCPUs (Intel Xeon), summing to 78 min.", "BoltzTraP2, band interpolation and Boltzmann transport (78 atoms, 20 bands, 228 irreducible k-points): 5 s on 4 vCPUs (Intel Xeon).", "Together these used 21 vCPU-hours."]}}